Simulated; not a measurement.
{"property": "binding of a point defect to a dislocation", "host": "ZnS", "host_structure": "zinc-blende", "dislocation": "30° Shockley partial", "burgers_vector": "1/6⟨112⟩, 2.20 Å long", "line": "⟨110⟩", "glide_plane": "{111}", "core": "Zn core", "form": "glide set, unreconstructed", "defect": "F in place of S", "series": ["Substitutes for S, and its vacancy, at the 30° Shockley partial (Zn core) in ZnS, by defect", "F in place of S at the dislocations of ZnS, by dislocation"], "definition": "The defect's energy in the perfect crystal less that at its best place found at the core, each over the same cell without it, so that a positive value means attraction. The defect is defined by the atoms added and removed, and may take any shape. The main value has the Fermi level at the middle of each method's own gap, and on each side the charge that HSE06 makes stable there, among those found. The cores' own bands keep their filling.", "cell": "A periodic cell of 576 atoms, 15.2 Å long along the line, has two straight dislocations of opposite sign, joined by a ribbon of intrinsic stacking fault. Each lies 18 Å from the nearest other, and the cell was strained to cancel its mean stress, except along the line. The two cores are chemically unlike, and can carry opposite charges, which shifts each one's electrostatic potential. One dislocation takes the defect.", "method": "Plane-wave PAW DFT in our DFT code, at 0 K, with no vibrations or spin–orbit coupling. Every run has a cutoff of 330 eV (the middle of its fade, and below the program's default for many elements) and Gaussian smearing of 0.01 eV. r²SCAN relaxed the structures, at its own lattice. The values in HSE06 and a dielectric-dependent r²SCAN hybrid (18.4% exact exchange, which is 1/ε∞ in r²SCAN) are single points on those. Each supercell's energy follows our DFT code's search for lower electronic states, magnetic ones included. The reference is a perfect supercell of 576 atoms with the same length along the line. Forces are under 0.02 eV/Å, at the k-point (¼, ¼, ¼). Charged cells have Kumagai and Oba's correction, with r²SCAN's static permittivity (a mean of 8.5), and the two cells are aligned by the potential at the atoms farthest from the cores. A charge counts only where our own test finds its carriers bound to the defect, and not spread through the cell or along a core. A carrier that only a hybrid's own relaxation would trap is missed.", "search": "At the core the learned potential PET-MAD made 57 relaxations, from unlike sites and from random leaps. At each charge of the main search another learned potential relaxed 37 starts. DFT relaxed 39 structures: the lowest of those and some sites picked for their strain or bonding, and at other charges its own lowest and some with a bond opened, and some for their likeness to the crystal's best. The perfect crystal was searched likewise, with 21 in DFT.", "known_errors": "This kind of calculation missed its small check against measurements. In Si, r²SCAN binds neutral O 44% and neutral B 90% more strongly than measured, and neutral Au 53% more weakly, though measurements average over sites. A weaker check of sites, mostly against images of nitride alloys, passed with 9 of 10: in eight cases in GaN, AlN and diamond (four from one experiment) r²SCAN puts the solute on the observed side of the core, as its size alone would, and in GaN it picks the dislocation that gathers more Al, but not the one that gathers more Mg. Binding energies in other hosts, and the charge levels, are unchecked. In 15 repeats, a cell with 1.8 times the atoms changed r²SCAN's binding by 0.025 eV (3%) on average, and by up to 0.08 eV (20%) for a charged dopant in GaAs. In 5, a longer line changed it by 0.016 eV (1%) on average. In 29 random cases, two searches from different seeds, one twice as wide and neither with exchanges of atoms, gave main values within 0.05 eV in 25. For a vacancy and an interstitial in SiC they differed by 0.6 and 0.7 eV (19 and 66%). In 6 cases the energy at some charge differed by over 0.1 eV, so the other charges and the levels are less sure. On 67 bindings in 14 semiconductors, r²SCAN in VASP differed by 0.024 eV (2%) on average, and at most by 0.18 eV (43%), for Cu in InP. That leaves out five in which VASP ended in another spin state, and those in which it gave no value. In 58 tests of r²SCAN, PBEsol and RPBE on small cells, these settings gave forces within 0.5% of those at 600 eV with the default cores.", "doubts": ["A charged defect's binding here includes the electrostatic potential of a charged line, which depends on the distance to the other core, and in a real crystal on its screening.", "Some of these results are doubtful; see the notes after them."], "charge": {"at_the_core": -1, "in_the_perfect_crystal": 1}, "binding_energy_eV": {"r²SCAN": 0.36, "HSE06": -0.03, "dielectric-dependent r²SCAN hybrid": 0.12}, "agreement": "At least one is within 0.03 eV of zero, so the sign is unsure. They span 0.39 eV, or 229% of their mean size.", "by_charge": {"+1": {"r²SCAN at the core": "3 Zn at 2.04–2.33 Å, 0.0 μB", "r²SCAN in the perfect crystal": "2 Zn at 2.05–2.06 Å, 0.0 μB", "binding_eV": {"r²SCAN": -0.09, "HSE06": -0.11}}, "0": {"r²SCAN at the core": "3 Zn at 2.10–2.18 Å, 1.0 μB", "r²SCAN in the perfect crystal": "2 Zn at 2.03 Å, 1.0 μB", "binding_eV": {"r²SCAN": 0.88}}, "−1": {"r²SCAN at the core": "3 Zn at 1.99–2.16 Å, 0.0 μB", "r²SCAN in the perfect crystal": "2 Zn at 1.95 Å, 0.0 μB", "binding_eV": {"r²SCAN": 1.82, "HSE06": 1.86}}, "−2": {"r²SCAN at the core": "3 Zn at 1.96–2.19 Å, 1.0 μB, but not stable while the clean core is neutral, so the core itself may hold these carriers", "r²SCAN in the perfect crystal": "not calculated"}, "−3": {"r²SCAN at the core": "3 Zn at 1.93–2.26 Å, 0.0 μB, but not stable while the clean core is neutral, so the core itself may hold these carriers", "r²SCAN in the perfect crystal": "leaves electrons in a band"}}, "charge_levels": {"about": "Transitions between the charges that count, in eV above the perfect crystal's valence edge, so with no shallow, hydrogen-like ones. HSE06 has only the charges that r²SCAN makes stable, or nearly so, in or near its gap, at the core or in the crystal. The core's are given only within the window in which the clean core stays neutral, as judged by the clean array's bands and by opening or forming a bond to trap two carriers, with like trials of one.", "r²SCAN": {"crystal's_gap": 2.71, "in_the_perfect_crystal": {"+1/−1": 2.08}, "window": [0.99, 1.88], "at_the_core": {"+1/−1": 1.13}, "binding_eV_with_the_Fermi_level_at_the_window's_ends": [-0.09, 1.41]}, "HSE06": {"crystal's_gap": 3.38, "in_the_perfect_crystal": {"+1/−1": 2.64}, "window": [1.05, 2.42], "at_the_core": {"+1/−1": 1.65}, "binding_eV_with_the_Fermi_level_at_the_window's_ends": [-0.11, 1.43]}}, "by_place": {"about": "r²SCAN's binding at each unlike place that it relaxed, with the charge +1 there and in the perfect crystal.", "columns": ["x from the core's middle (Å)", "y", "the clean site's volume (% over the crystal's)", "nearest atoms", "binding (eV)"], "rows": [[-8.9, 8.2, 0.1, "2 Zn at 2.05 Å", 0.02, "between the dislocations"], [-4.9, -1.1, 0.0, "3 Zn at 2.04–2.33 Å", -0.09], [3.2, 2.0, 0.2, "2 Zn at 2.00–2.02 Å", -0.16], [5.0, -1.1, 0.7, "3 Zn at 2.04–2.35 Å", -0.16], [-0.1, -3.7, 3.9, "2 Zn at 2.00 Å", -0.21], [0.2, 2.2, -1.8, "3 Zn at 1.97–2.29 Å", -0.24], [-1.8, -0.5, 2.4, "2 Zn at 1.91–2.07 Å", -0.39]]}, "structures_in_r²SCAN": {"about": "Of the main states. Atoms are given in Å from the guest, with z along the line, and at the core y normal to {111}. The crystal's nearest neighbours are 2.33 Å apart. A Löwdin charge depends on its basis, and suits only a comparison of the two places.", "clean_core": {"period_ang": 3.81, "in_7.62_ang_of_line": {"rings_of_3_4_5_or_7_atoms": {}, "atoms_without_their_four_usual_neighbours": {"Zn bonded to 3 S": 2}}, "shortest_and_longest_bonds_ang": {"Zn–S": [2.24, 2.41]}, "least_and_greatest_bond_angle_deg": [95, 126]}, "at_the_core": {"ang_from_the_core's_middle": 2.2, "side": "away from the extra half-plane (stretched)", "clean_site's_Voronoi_volume_percent_over_the_crystal's": 2.4, "clean_site's_neighbours": {"Zn": 4}, "electron's_potential_energy_at_the_clean_site_over_the_far_atoms'_eV": -0.73, "nearest_atoms": "3 Zn at 1.99–2.16 Å", "ang_off_its_site": 0.75, "host_atoms_that_moved_over_0.3_bonds": 2, "Lowdin_charge_e": -0.76, "moment_added_to_the_cell_muB": 0.0, "charge_correction_eV": 0.08, "atoms": ["F 0.00 0.00 0.00", "Zn -1.00 0.59 -1.62", "Zn 1.92 0.57 0.66", "Zn -0.46 0.55 2.03", "S 0.28 -0.39 -3.25", "S -3.03 -0.38 -1.36", "Zn 0.59 -3.16 0.99", "S -1.07 2.86 -1.70", "S 2.14 2.82 0.04", "S -2.67 -0.32 2.45", "S -1.01 2.83 2.09", "Zn 1.86 0.49 3.16", "S -1.65 -3.46 0.80", "S 3.90 -0.35 -0.37", "S 1.71 -3.42 -0.97", "Zn 0.51 -2.74 -2.93", "Zn -2.82 -2.71 -1.16", "Zn -4.03 0.42 0.60"]}, "in_the_perfect_crystal": {"nearest_atoms": "2 Zn at 2.05–2.06 Å", "ang_off_its_site": 0.43, "host_atoms_that_moved_over_0.3_bonds": 0, "Lowdin_charge_e": -0.75, "moment_added_to_the_cell_muB": 0.0, "charge_correction_eV": 0.1, "atoms": ["F 0.00 0.00 0.00", "Zn -0.92 0.93 1.58", "Zn 0.13 -2.04 -0.24", "Zn 2.75 1.15 -0.29", "Zn -1.14 1.15 -2.54", "S 0.18 0.23 3.49", "S 1.27 -2.84 1.61", "S -3.12 0.23 1.58", "S -2.04 -2.84 -0.30", "S -0.91 3.27 1.55", "S 1.24 -2.79 -2.15", "S 3.48 0.23 1.63", "S -3.16 0.23 -2.21", "Zn 0.17 -2.11 3.54", "Zn -3.16 -2.11 1.61", "S 2.36 3.37 -0.31", "S 3.46 0.24 -2.23", "S -0.92 3.38 -2.21", "S 0.19 0.24 -4.13"]}}, "notes_on_the_results": {"doubts": ["Atoms over two bonds from the defect moved by up to 0.9 Å, so the core has shifted or been rebuilt, and the value holds for one defect in each 15 Å of line."]}, "run_times": ["r²SCAN relaxation of the host alone in the dipole's cell, with a search for lower electronic states, in our DFT code (576 atoms): 43 s on one H100.", "a search of a defect's sites and shapes, with the learned potential PET-MAD, 2 runs (576 atoms): 254 to 371 s each on 16 vCPUs (AMD EPYC 9755).", "r²SCAN relaxation of the defect in the dipole's cell, with a search for lower electronic states, in our DFT code, 39 runs (576 atoms): 41 to 164 s each on one H100.", "relaxations with a learned potential, and not DFT, 9 runs (576 atoms): 4 to 16 s each on one shared H100.", "r²SCAN relaxation of the host after the guest has left, in the dipole's cell, with a search for lower electronic states, in our DFT code, 7 runs (576 atoms): 47 to 63 s each on one H100.", "HSE06 single point of the defect in the dipole's cell, with a search for lower electronic states, in our DFT code, 5 runs (576 atoms): 88 to 97 s each on one H100.", "HSE06 single point of the host alone in the dipole's cell, with a search for lower electronic states, in our DFT code (576 atoms): 93 s on one H100.", "r²SCAN relaxation of carriers that the clean core traps, in the dipole's cell, with a search for lower electronic states, in our DFT code, 6 runs (576 atoms): 62 to 359 s each on one H100.", "HSE06 single point of carriers that the clean core traps, in the dipole's cell, with a search for lower electronic states, in our DFT code, 3 runs (576 atoms): 88 to 90 s each on one H100.", "dielectric-dependent r²SCAN hybrid single point of the defect in the dipole's cell, with a search for lower electronic states, in our DFT code (576 atoms): 127 s on one H100.", "dielectric-dependent r²SCAN hybrid single point of the host alone in the dipole's cell, with a search for lower electronic states, in our DFT code (576 atoms): 127 s on one H100.", "r²SCAN relaxation of the host alone in the perfect supercell, with a search for lower electronic states, in our DFT code (576 atoms): 36 s on one H100.", "r²SCAN relaxation of the defect in the perfect supercell, with a search for lower electronic states, in our DFT code, 21 runs (576 atoms): 39 to 116 s each on one H100.", "HSE06 single point of the defect in the perfect supercell, with a search for lower electronic states, in our DFT code, 2 runs (576 atoms): 95 to 98 s each on one H100.", "HSE06 single point of the host alone in the perfect supercell, with a search for lower electronic states, in our DFT code (576 atoms): 92 s on one H100.", "dielectric-dependent r²SCAN hybrid single point of the defect in the perfect supercell, with a search for lower electronic states, in our DFT code (576 atoms): 125 s on one H100.", "dielectric-dependent r²SCAN hybrid single point of the host alone in the perfect supercell, with a search for lower electronic states, in our DFT code (576 atoms): 130 s on one H100."]}